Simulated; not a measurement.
{"formula": "RuRh2Zn", "space_group": "P4/mmm", "property": "plasma frequency and Fermi velocity", "method": {"name": "r²SCAN", "program": "The DFT code and BoltzTraP2 26.3.1", "known_error": "In our tests on 28 metals, its plasma frequencies missed the measured ones by 13% in the median and were mostly too high, most of all in the magnets Fe and FeSn, at 1.7 and 2.6 times the measured."}, "notes": ["BoltzTraP2 interpolated the bands from 355 irreducible k-points. The sums over the Fermi surface are at 300 K, without spin–orbit coupling. The plasma frequency is Drude's, unscreened. All electrons are taken to have one mean free path λ, which isn't calculated. Correlations that make electrons heavier are left out."], "values": {"plasma_frequency_eV": 5.83, "rms_fermi_velocity_1e5_m_per_s": 5.6, "resistivity_times_mean_free_path_1e-16_ohm_m2": 8.56, "lowest_plasma_frequency_eV": 4.6, "highest_plasma_frequency_eV": 6.35, "resistivity_times_mean_free_path_along_best_axis_1e-16_ohm_m2": 7.34, "resistivity_times_mean_free_path_along_worst_axis_1e-16_ohm_m2": 12.9}, "structure": {"cell": {"a": 2.727, "c": 7.264}, "sites": [["Ru", "1a", 0, 0, 0], ["Rh", "2h", 0.5, 0.5, 0.2501], ["Zn", "1b", 0, 0, 0.5]], "relaxed_in": "r²SCAN", "starting_structure": "a calculated one from the Alexandria database"}, "ground_state": {"method": "r²SCAN", "program": "dft", "energy_above_hull_meV_per_atom": 46, "magnetic_order": "none"}, "notes_on_the_results": {"notes": ["The plasma frequency is 6.35 eV in the ab plane and 4.60 along c, with a root mean square of 5.83. On their own k-mesh, these sums have 0.56 states per eV and atom at the Fermi level.", "The resistivity times λ is 7.34 × 10⁻¹⁶ Ω m² in the ab plane and 12.9 along c, with a harmonic mean of 8.56."]}, "run_times": {"this_property": ["r²SCAN single point with band energies, 3 runs (4 atoms, 784 k-points): from 8 s (bands at 140 k-points) to 14 s (bands at 320 k-points) on 4 vCPUs (AMD EPYC), summing to 32 s.", "BoltzTraP2, band interpolation and Boltzmann transport, 2 runs (4 atoms, 9 bands): 10 s (355 irreducible k-points) and 12 s (140 irreducible k-points) on 4 vCPUs (AMD EPYC).", "Together these used 3.6 vCPU-minutes."]}}